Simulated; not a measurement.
{"formula": "LaYCo2Ge4", "space_group": "Amm2", "property": "Bader charges", "method": {"name": "r²SCAN, with Bader's analysis of the density", "program": "our DFT code", "known_error": "In our tests on over 100 crystals, our DFT code's and VASP's mean charges of an element differed by 0.01 e in the median, and by about 0.3 e at most, in perchlorates, where our DFT code's match a calculation with all the electrons."}, "notes": ["Sites are numbered by element in the order of the structure's list, and are given only where an element's atoms differ by 0.05 e or more.", "A Bader charge is not an oxidation state: in a salt it's usually smaller, and in an alloy it also counts how the atoms share the space.", "Our own script averages the atoms' charges, and gives any maximum of the density on a bond between two like atoms of a non-metal or metalloid to those atoms.", "Electrons between the atoms, as in an electride, count as an atom's unless the density has a maximum there.", "The remaining notes are on the crystal's structure and ground state.", "r²SCAN puts the magnetic metals Cr, Fe and Co too low in energy beside many of their compounds, so one that has been made can seem unstable, most of all where that element is among its competing phases."], "caution": "The crystal's structure or ground state is in some doubt; see the notes after the results.", "structure": {"cell": {"a": 4.171, "b": 4.222, "c": 16.751}, "sites": [["La", "2a", 0, 0, 0], ["Y", "2b", 0.5, 0, 0.22], ["Co", "2a", 0, 0, 0.7908], ["Co", "2b", 0.5, 0, 0.4295], ["Ge", "2a", 0, 0, 0.3565], ["Ge", "2a", 0, 0, 0.6572], ["Ge", "2b", 0.5, 0, 0.5687], ["Ge", "2b", 0.5, 0, 0.856]], "relaxed_in": "r²SCAN", "starting_structure": "a calculated one from the Open Quantum Materials Database"}, "values": {"mean_charges_e": {"La": 1.49, "Y": 1.72, "Co": -0.46, "Ge": -0.57}, "charges_of_unlike_sites_e": {"Co1": -0.54, "Co2": -0.38, "Ge1": -0.36, "Ge2": -0.78, "Ge3": -0.8, "Ge4": -0.35}, "mean_basin_volumes_Å3": {"La": 21.1, "Y": 15.9, "Co": 14.4, "Ge": 20.4}}, "ground_state": {"method": "r²SCAN", "program": "our DFT code", "energy_above_hull_meV_per_atom": 12, "magnetic_order": "antiferromagnetic"}, "notes_on_the_results": {"notes": ["The remaining notes are on the crystal's structure and ground state.", "Only some starts reach its moments, and DFT often gives such a metal moments that the real one lacks, so this one's may not be real."]}, "run_times": {"this_property": ["Our DFT code, r²SCAN single point with Bader charges (16 atoms, 288 k-points, spin-polarised): 3.6 min on 16 vCPUs (AMD EPYC)."]}}